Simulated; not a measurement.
{"formula": "B", "space_group": "P4_2/nnm", "property": "orbital make-up of the electronic states", "method": {"name": "r²SCAN, with Löwdin's projections of the states", "program": "our DFT code", "known_error": "In our tests on 61 crystals, our DFT code and VASP agreed within 0.05 eV on a centre and 1 point on a share nine times in ten, but another choice of orbitals often changes a share by 10 to 60% of itself, and typically moves a centre by 0.1 eV, or by 0.3 for an early metal's d and 0.7 for a metal's p."}, "notes": ["Our DFT code projects the states on free atoms' orbitals, made orthogonal by Löwdin's method, and our own script averages over energy, so counts and shares are approximate.", "A shell's centre is the mean energy of the middle 80% of its filled states, over all its element's atoms, and its marks are the means around their 10% and 90% points. Its count includes its share of the bonds, so a formally empty shell has one too.", "Energies are from the Fermi level, and states are counted down to −17 eV. A shell may have gaps between its marks, so its centre is a mean and needn't be a level. Weight in a distant band can pull a mark far out, and the centre too.", "Densities of states are of both spins, and are converged to about 5%, except beside narrow peaks and in dips. Those at the Fermi level are averaged over about 0.1 eV, so beside a steep edge they take in its tail.", "The rest of the states lies in shells that aren't named, such as most elements' outer s, or in no orbital, as between the atoms.", "The remaining notes are on the crystal's structure and ground state.", "A real form can lie above another if it is made at high pressure or temperature. DFT can also misrank two forms, as r²SCAN puts rutile above anatase, and hcp Co above bcc."], "caution": "The crystal's structure or ground state is in some doubt; see the notes after the results.", "values": {"filled_shells": {"B 2p": {"electrons_per_atom": 2.3, "centre_eV": -4.11, "lower_mark_eV": -10.6, "upper_mark_eV": -0.7}}, "states_at_the_fermi_level_per_eV_per_atom": 0.28, "mean_states_per_eV_per_atom_in_ranges_from_the_fermi_level": {"−1.5 to 0 eV": 0.42, "−0.3 to 0 eV": 0.36, "0 to 0.3 eV": 0.22, "0 to 1.5 eV": 0.08}, "shares_at_the_fermi_level_percent": {"B 2p": 93, "the rest": 7}, "states_at_the_fermi_level_per_eV_per_atom_of_its_element": {"B 2p": 0.26}}, "structure": {"origin_choice": 2, "cell": {"a": 8.84, "c": 4.928}, "sites": [["B", "2a", 0.25, 0.75, 0.25], ["B", "8m", 0.0042, 0.9958, 0.1748], ["B", "8m", 0.1212, 0.8788, 0.3576], ["B", "16n", 0.0218, 0.6673, 0.8381], ["B", "16n", 0.0798, 0.1639, 0.6552]], "relaxed_in": "r²SCAN", "starting_structure": "a calculated one from the Alexandria database"}, "ground_state": {"method": "r²SCAN", "program": "our DFT code", "energy_above_hull_meV_per_atom": 97, "magnetic_order": "none"}, "notes_on_the_results": {"notes": ["Within 1.5 eV of the Fermi level the density of states, per eV and atom and averaged over about 0.1 eV, is highest (0.54) at −1.10 eV. Unaveraged, it is under 0.002, as in a gap or a very light band, from about +0.98 to +1.63 eV.", "The remaining notes are on the crystal's structure and ground state.", "Another structure of this formula, a measured one (COD 9017847) in space group R-3m, lies 97 meV per atom below the crystal.", "The ground state's Fermi level lies about 1.0 eV below a gap of about 0.6 eV, with 6 holes between them for every 50 atoms."]}, "run_times": {"this_property": ["Our DFT code, r²SCAN single point with density of states (50 atoms, 112 k-points, 832-point k-mesh for the density of states): 67 s on 16 vCPUs (AMD EPYC)."]}}